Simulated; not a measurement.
{"formula": "Li2CaSnF8", "space_group": "I-4", "property": "relaxed structure and formation energy", "method": {"name": "r²SCAN", "program": "dft", "known_error": "On oxides and halides in our tests, it missed measured formation enthalpies by 0.07 eV per atom and volumes by 1% on average. Its competing phases and elements may have used any of our builds. Put on one zero, their energies agreed within 0.13 meV per atom in nine of ten, but about one magnetic run in fifty ended in another state."}, "notes": ["A learned potential took the relaxation's first steps, and DFT finished it. No distortion of lower symmetry was looked for, except any that an order of spins or orbitals brings, so the crystal may be unstable against one.", "The values with spin–orbit coupling rest on a further run, with no atom moved. All the others leave it out.", "The hull is built from a list of measured and predicted phases of these elements, in the same method. Most of those were relaxed by a learned potential and then loosely by DFT, which in a few left the potential's cell as it was.", "A label such as Li1 counts that element's sites, in the structure's order.", "The formation energy is relative to bcc Li, fcc Ca, grey Sn and F₂ molecules.", "Our list of phases has no other structure of this formula, so none was compared.", "The gap of a halide in r²SCAN is typically 25 to 35% too narrow, by our tests."], "values": {"formation_energy_eV_per_atom": -3.263, "energy_above_hull_meV_per_atom": 42, "cohesive_energy_eV_per_atom": 4.56, "band_gap_eV": 5.78, "gap_is_direct": false, "least_direct_gap_eV": 5.97, "density_g_per_cm3": 4.0, "volume_Å3_per_atom": 11.23, "magnetic_order": "none", "formation_energy_with_spin_orbit_eV_per_atom": -3.26, "band_gap_with_spin_orbit_eV": 5.79, "least_direct_gap_with_spin_orbit_eV": 5.97, "dimensions_of_bonding": 3, "is_polar": false, "nearest_neighbours_Å": {"Li–F": 1.89, "Sn–F": 2.05, "Ca–F": 2.29}, "neighbours": {"Li1": "4 F at 1.89 Å [LiF₄ tetrahedron, angles 104 to 121°]", "Li2": "4 F at 1.89 Å [LiF₄, with angles of 99 and 134°]", "Ca": "8 F (4 at 2.29 and 4 at 2.37 Å) [CaF₈ triangular dodecahedron]", "Sn": "8 F (4 at 2.05 and 4 at 2.13 Å) [SnF₈ triangular dodecahedron]", "F1": "1 Li at 1.89 Å, 1 Sn at 2.13 Å and 1 Ca at 2.29 Å", "F2": "1 Li at 1.89 Å, 1 Sn at 2.05 Å and 1 Ca at 2.37 Å"}, "shortest_distances_of_other_pairs_Å": {"Li–Ca": 3.59, "Li–Sn": 3.59, "Li–Li": 3.64, "Ca–Sn": 3.64}, "lowest_mixture_of_other_formulas": [{"formula": "Li2SnF6", "space_group": "P-31m", "share_of_atoms": 0.75, "formation_energy_eV_per_atom": -2.991, "structure_is_from": "the Materials Project"}, {"formula": "CaF2", "space_group": "Fm-3m", "share_of_atoms": 0.25, "formation_energy_eV_per_atom": -4.245, "structure_is_from": "the Materials Project"}], "energy_above_that_mixture_meV_per_atom": 42}, "structure": {"cell": {"a": 5.074, "c": 10.467}, "sites": [["Li", "2a", 0, 0, 0], ["Li", "2c", 0, 0.5, 0.25], ["Ca", "2b", 0, 0, 0.5], ["Sn", "2d", 0, 0.5, 0.75], ["F", "8g", 0.1478, 0.2872, 0.9105], ["F", "8g", 0.188, 0.7863, 0.3201]], "relaxed_in": "r²SCAN", "before_relaxation": {"source": "a calculated one from the Open Quantum Materials Database", "space_group": "I-4", "cell": {"a": 4.989, "c": 10.286}, "sites": [["Li", "2a", 0, 0, 0], ["Li", "2c", 0, 0.5, 0.25], ["Ca", "2b", 0, 0, 0.5], ["Sn", "2d", 0, 0.5, 0.75], ["F", "8g", 0.1504, 0.2817, 0.9116], ["F", "8g", 0.1829, 0.7814, 0.3232]]}}, "notes_on_the_results": {"notes": ["Through its 4 F, each Li shares corners with 4 Ca and 4 Sn. Through its 8 F, Ca shares edges with 4 Sn, and corners with 8 Li. Through its 8 F, Sn shares edges with 4 Ca, and corners with 8 Li.", "No moments survive from a start with parallel spins.", "The band gap is indirect, from a point near k = (0.11, 0.17, 1) to Γ. The least direct gap lies at Γ. Here k is in the reciprocal axes of the conventional cell."]}, "run_times": {"relaxation_and_ground_state": ["The learned potential PET-MAD, first guess at the structure, which DFT may not use (12 atoms): 14 s on 4 vCPUs (AMD EPYC).", "r²SCAN single point, 3 runs (12 atoms): from 8 s (4×4×4 k-mesh) to 20 s (288 k-points) on 4 vCPUs (Intel Xeon), summing to 41 s.", "r²SCAN relaxation (12 atoms, 75 k-points, 5 steps): 16 s on 4 vCPUs (Intel Xeon).", "r²SCAN single point with band energies, 2 runs (12 atoms, 75 k-points): 12 s (bands at 13 k-points) and 22 s (bands at 81 k-points) on 4 vCPUs (Intel Xeon).", "r²SCAN+SOC single point with band energies (12 atoms, 4×4×4 k-mesh, bands at 10 k-points): 13 s on 16 vCPUs (Intel Xeon).", "Together these used 10 vCPU-minutes."]}}